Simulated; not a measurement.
{"material": "amorphous Ga₄₇In₃₁Zn₂₂ oxide", "family": "amorphous oxide semiconductors", "design": {"base": "Ga", "second": "Zn", "second_percent": 22, "third": "In", "third_percent": 31, "fourth": null, "fourth_percent": 0}, "nominal_atomic_percent": {"Ga": 19.67, "In": 12.97, "O": 58.16, "Zn": 9.21}, "method": "One cell of this glass, which learned potentials quenched from the melt and DFT then relaxed. One cell's values scatter about the glass's. Springs kept the hot anions from pairing. So fast a quench leaves more disorder than a real glass has, and the composition may really crystallise or unmix. VASP then calculated the cells in r²SCAN+rVV10 at one k-point, without spin. A cell counts as relaxed if no force is over 0.15 eV/Å. A learned potential proposes how the ions follow a strain or a field, and directions in which it slides are pinned. That can leave one cell's modulus a fifth too high. The moduli are Voigt's averages, an upper bound. Neighbours are counted within 1.32 times the cation's usual distance to its three nearest anions, and their means are over the cations. The mean bond length averages each kind of bond's median. The formation energy is from the elements' crystals and molecules, whose runs had their own cutoff and k-meshes, with no correction. The electrons' responses are plain r²SCAN's. ε∞ is from our DFT code, by perturbation theory on a 3×3×3 mesh, with the cells as VASP had relaxed them. The ions' part of κ is VASP's, with Born charges from a finite field at one k-point. The spectrum is VASP's, of independent electrons on a 3×3×3 mesh, with the empty bands raised by HSE06's shift. Tauc's line is fitted where α is 30,000 to 200,000 per cm, and no gap is given where it ends well below the cells' lowest transitions. The index is at 633 nm, from our DFT code's ε∞, with that spectrum's dispersion.", "check_against_measurements": {"summary": "Against measurements on dense films and bulk glasses of oxides and oxynitrides, this method's mean error, and its root-mean-square error in a change, were: density 1% low and 5% (45 cases); Young's modulus 18% low and 21% (29 cases); index 1% high and 3% (34 cases); dielectric constant κ 3% low and 37% (76 cases); Tauc gap 13% low and 23% (31 cases, and 1 with no value). Over amorphous materials of all sorts, they were 1% high and 2% for 50 bond lengths, and 1% high and 13% for 53 coordination numbers. No formation energy or thermal conductivity was compared. Those cases had ε∞ from VASP's finite field at one k-point, so the index and κ with our DFT code's ε∞ haven't been compared with measurements.", "properties": {"density": {"bar": "met", "least_change_taken_as_resolved": "12%"}, "Young's modulus": {"bar": "missed, with an error in a change of 21% (23% among films), against a bar of 11% and 64% for predicting no change", "least_change_taken_as_resolved": "26%"}, "refractive index": {"bar": "missed, with an error in a change of 4.1% among films, against a bar of 3.5% and 19% for predicting no change", "least_change_taken_as_resolved": "7%"}, "dielectric constant κ": {"bar": "missed, with an error in a change of 37% (45% among films), against a bar of 15% and 90% for predicting no change", "least_change_taken_as_resolved": "57%"}, "mean bond length": {"bar": "missed, with an error in a change of 2.7% among films, against a bar of 2% and 22% for predicting no change", "least_change_taken_as_resolved": "4%"}, "mean coordination number": {"bar": "missed, with an error in a change of 13% (15% among films), against a bar of 10% and 69% for predicting no change", "least_change_taken_as_resolved": "17%"}}}, "atoms_in_the_cell": {"Ga": 19, "In": 13, "O": 57, "Zn": 9}, "density_g_per_cm3": 6.001, "youngs_modulus_gpa": 106.961, "mean_coordination": 4.927, "mean_bond_length_angstrom": 2.022, "formation_energy_ev_per_atom": -1.862, "static_dielectric_constant": 14.291, "refractive_index": 2.068, "bulk_modulus_gpa": 106.413, "shear_modulus_gpa": 40.136, "electronic_dielectric_constant": 4.086, "hse06_gap_between_levels_at_gamma_ev": 2.633, "failures": [], "structure_from_the_learned_potential": {"cubic_cell_side_angstrom": 10.657, "positions_angstrom": {"Ga": [[7.067, 6.524, 3.559], [2.745, 0.536, 10.093], [3.373, 2.643, 7.827], [2.663, 6.36, 0.832], [1.05, 0.206, 6.865], [9.033, 6.786, 6.976], [5.729, 3.614, 9.949], [10.365, 5.598, 1.089], [3.344, 5.608, 8.453], [8.33, 8.051, 1.043], [3.597, 9.944, 5.313], [8.603, 5.496, 9.604], [2.541, 0.894, 2.473], [4.514, 2.138, 4.676], [1.79, 8.602, 2.976], [10.657, 1.409, 9.196], [4.537, 7.772, 3.144], [7.124, 2.896, 5.369], [1.917, 4.305, 3.431]], "In": [[0.623, 3.704, 6.813], [5.291, 9.827, 0.739], [5.726, 0.678, 7.834], [0.388, 8.27, 9.487], [4.27, 5.324, 5.481], [10.221, 1.815, 4.07], [7.928, 3.666, 1.574], [9.3, 8.694, 4.386], [8.769, 10.448, 6.868], [3.507, 8.615, 8.196], [1.297, 7.233, 5.876], [7.057, 10.623, 3.29], [9.585, 4.982, 4.402]], "O": [[2.133, 9.496, 9.609], [9.947, 8.412, 6.455], [3.398, 0.739, 4.168], [7.716, 4.843, 3.243], [1.453, 1.84, 10.239], [4.913, 9.625, 6.566], [1.533, 2.408, 2.533], [5.471, 6.342, 2.198], [5.343, 9.41, 2.812], [8.913, 3.163, 5.197], [10.524, 5.662, 6.284], [2.843, 4.838, 1.814], [6.812, 2.303, 9.266], [2.015, 7.123, 7.954], [0.803, 3.459, 4.758], [9.197, 10.59, 3.233], [7.394, 1.582, 6.721], [9.59, 4.144, 0.077], [1.244, 10.238, 2.373], [2.599, 4.348, 7.235], [9.426, 2.564, 2.332], [4.592, 6.424, 7.323], [4.527, 1.97, 6.489], [6.71, 8.171, 0.171], [3.827, 6.506, 10.068], [2.451, 5.84, 4.654], [3.067, 7.845, 1.856], [8.652, 6.259, 0.789], [4.189, 3.923, 9.05], [5.92, 3.497, 1.121], [5.044, 9.433, 9.311], [1.729, 1.836, 7.318], [3.648, 0.505, 1.053], [3.169, 8.501, 4.293], [2.234, 9.531, 6.531], [0.961, 6.585, 0.196], [6.648, 5.288, 9.74], [7.22, 7.469, 7.396], [7.552, 9.679, 5.235], [3.97, 1.209, 8.91], [10.004, 2.722, 8.125], [6.255, 1.851, 4.062], [6.087, 4.328, 5.957], [0.231, 5.131, 2.751], [3.924, 3.716, 3.963], [9.612, 1.144, 0.041], [7.537, 10.328, 8.582], [6.94, 0.331, 1.195], [10.53, 10.434, 8.277], [9.519, 6.977, 8.85], [7.907, 8.076, 2.829], [5.55, 7.029, 4.624], [8.297, 4.935, 7.805], [9.804, 8.926, 0.465], [8.412, 6.676, 5.015], [0.48, 7.839, 3.951], [10.399, 0.442, 5.615]], "Zn": [[8.135, 2.986, 7.937], [4.692, 4.441, 2.258], [10.066, 10.529, 1.493], [6.29, 8.324, 5.922], [0.22, 2.592, 1.013], [5.659, 6.509, 0.24], [7.784, 0.827, 10.228], [6.836, 8.539, 8.922], [6.423, 5.588, 7.529]]}}, "structure_relaxed_by_dft": {"cubic_cell_side_angstrom": 10.611, "positions_angstrom": {"Ga": [[7.02, 6.475, 3.577], [2.763, 0.533, 10.067], [3.323, 2.626, 7.812], [2.668, 6.375, 0.803], [1.043, 0.14, 6.849], [8.994, 6.745, 6.945], [5.655, 3.561, 9.908], [10.355, 5.57, 1.048], [3.267, 5.581, 8.417], [8.298, 7.964, 1.058], [3.585, 9.906, 5.303], [8.574, 5.429, 9.54], [2.548, 0.921, 2.465], [4.498, 2.147, 4.668], [1.77, 8.586, 2.942], [0.048, 1.393, 9.142], [4.512, 7.747, 3.141], [7.121, 2.944, 5.294], [1.927, 4.297, 3.404]], "In": [[0.571, 3.669, 6.778], [5.273, 9.753, 0.75], [5.704, 0.676, 7.806], [0.376, 8.259, 9.404], [4.222, 5.31, 5.47], [10.226, 1.804, 4.023], [7.908, 3.722, 1.563], [9.26, 8.666, 4.365], [8.717, 10.444, 6.821], [3.524, 8.516, 8.194], [1.294, 7.222, 5.832], [7.032, 10.61, 3.275], [9.565, 4.974, 4.379]], "O": [[2.14, 9.458, 9.564], [9.932, 8.375, 6.425], [3.365, 0.753, 4.171], [7.623, 4.757, 3.316], [1.486, 1.861, 10.202], [4.899, 9.592, 6.555], [1.542, 2.437, 2.504], [5.454, 6.318, 2.188], [5.329, 9.385, 2.832], [8.932, 3.154, 5.203], [10.5, 5.64, 6.257], [2.844, 4.839, 1.767], [6.759, 2.278, 9.21], [1.965, 7.072, 7.939], [0.846, 3.426, 4.742], [9.163, 10.56, 3.224], [7.339, 1.584, 6.644], [9.6, 4.109, 0.023], [1.226, 10.236, 2.372], [2.568, 4.315, 7.162], [9.377, 2.588, 2.324], [4.533, 6.422, 7.299], [4.472, 1.947, 6.475], [6.689, 8.109, 0.174], [3.827, 6.554, 9.987], [2.436, 5.843, 4.604], [3.074, 7.865, 1.816], [8.58, 6.144, 0.835], [4.092, 3.928, 9.06], [5.905, 3.475, 1.123], [5.041, 9.407, 9.276], [1.682, 1.785, 7.356], [3.671, 0.508, 1.071], [3.129, 8.466, 4.278], [2.233, 9.427, 6.52], [0.97, 6.565, 0.141], [6.607, 5.229, 9.666], [7.183, 7.43, 7.368], [7.514, 9.645, 5.212], [3.994, 1.241, 8.912], [9.928, 2.685, 8.093], [6.229, 1.879, 4.014], [6.03, 4.311, 5.961], [0.239, 5.117, 2.728], [3.895, 3.719, 3.94], [9.6, 1.131, 0.037], [7.522, 10.291, 8.541], [6.923, 0.306, 1.185], [10.468, 10.341, 8.262], [9.449, 6.952, 8.835], [7.865, 8.022, 2.836], [5.501, 6.988, 4.629], [8.274, 4.907, 7.73], [9.785, 8.831, 0.489], [8.374, 6.647, 5.009], [0.455, 7.783, 3.887], [10.369, 0.436, 5.583]], "Zn": [[8.066, 2.968, 7.871], [4.685, 4.424, 2.254], [10.009, 10.472, 1.473], [6.259, 8.294, 5.902], [0.22, 2.588, 0.994], [5.638, 6.456, 0.222], [7.77, 0.833, 10.185], [6.838, 8.503, 8.895], [6.374, 5.575, 7.52]]}}, "run_times": ["r²SCAN response to a field in our DFT code, 4 runs (98 atoms): 26 to 30 s each on one H100."]}